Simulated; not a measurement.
{"material": "amorphous SiO₂/largely crystalline HfO₂ with an oxide layer of 50% Dy and 50% Gd, at 3.6×10¹⁴ cations/cm²", "family": "thinner and thicker dipole layers between amorphous silica and largely crystalline hafnia", "design": {"dopant": "Dy", "codopant": "Gd", "share": 50, "cations": 4}, "added_cations_1e14_per_cm2": {"Dy": 1.81, "Gd": 1.81}, "method": "Learned potentials made this structure. NEP89 quenched the two films, and PET-MAD relaxed them, and then, with every mass set to 25 u, melted the middle of the stack at 5000 K, held it at 3200 K for 4.5 ps, cooled it to 1400 K in 9 ps and then to 100 K, and relaxed it. r²SCAN in VASP at 420 eV (PAW, Γ point, dipole correction) then relaxed it for up to 12 steps, towards 0.12 eV/Å. Atoms tagged 0 stayed where the potentials put them, and those tagged 2 moved as one body. A threshold shift is the vacuum step of a blank, which is the same stack with a layer of HfO₂, less this stack's. The learned potential is poor for open 4f shells, so it melted Y in place of Dy, and only the DFT relaxation tells the two apart. There Dy is trivalent, with its 4f electrons held in the core, so their levels are left out of the gap. The learned potential is poor for open 4f shells, so it melted Y in place of Gd, and only the DFT relaxation tells the two apart. There Gd is trivalent, with its 4f electrons held in the core, so their levels are left out of the gap. Our DFT code has no PAW file of Eu, Gd or Yb with 4f in the core, so VASP calculated these cells. The undoped ones are our DFT code's. The blank's layer has as many cations as this one. What HSE06 adds to the blank is taken from a blank with eight. No cell was tested for whether bonds still join the silica to the hafnia.", "check_against_measurements": "At this dose the method failed its check. With La, Al and Y, mean shifts from the blank were 0.165 V off, where predicting no shift gives 0.166, though the three came out in the measured order. From the stack with no layer, which wasn't the check's zero, they were 0.05 V off. The measured values were interpolated or scaled from other doses, and the other elements and quantities are unchecked at this one. Measured with Dy alone, in other stacks: about −0.25 V from a 1 nm cap, of which an unknown share reached the interface (Van Elshocht et al., Journal of Vacuum Science and Technology B 27, 209, 2009). Measured with Gd alone, in other stacks: about −0.35 V from a cap of unknown dose, though +0.11 V without the gate's silicon overlayer (Caraveo-Frescas et al., Applied Physics Letters, 2012).", "limits": "There is no silicon channel, gate metal or fixed charge, and the layer was put at the interface by hand. The potentials have no explicit long-range electrostatics. PET-MAD's energies favour large dipoles more than r²SCAN's do, so it probably exaggerates differences between layers. The slab's free faces can set its gap. The melt's height is fixed by an assumed volume for each oxide, which the added thickness mostly repeats.", "note": "This is one small glass. Its step scatters from glass to glass by 0.6 to 1.2 V, depending on the layer, so only the mean of many is a prediction. A state's shares are of its weight inside VASP's PAW spheres, and another division would give other shares.", "caution": "Some of these results are doubtful; see the notes after them.", "zero_of_the_shifts": "The blank only adds HfO₂ to HfO₂, which should shift nothing, yet its vacuum step lies 0.21 ± 0.05 V from that of the stack with no layer, for an unknown cause. So the zero of these shifts is unsure by about that much, and those from the blank were mostly more negative than the measured ones.", "threshold_shift_of_all_cells_V": {"mean": -0.305, "standard_error": 0.072, "cells": 127, "mean_from_the_stack_with_no_layer": -0.09}, "r2SCAN": {"vacuum_step_hafnia_less_silica_eV": -1.337, "slab_gap_eV": 3.91, "highest_filled_state_shares": {"Si": 0.0, "O": 0.8, "Hf": 0.04, "Gd": 0.0, "Dy": 0.16}, "lowest_empty_state_shares": {"Si": 0.0, "O": 0.14, "Hf": 0.86, "Gd": 0.0, "Dy": 0.0}, "threshold_shift_V": -0.621, "largest_force_left_eV_per_angstrom": 3.56, "dopants": {"Dy": {"effective_coordination_number": 5.21, "oxygen_bond_angstrom": 2.252, "share_of_its_oxygens_on_Si": 0.36, "share_of_its_oxygens_on_Hf": 0.64}, "Gd": {"effective_coordination_number": 5.92, "oxygen_bond_angstrom": 2.331, "share_of_its_oxygens_on_Si": 0.67, "share_of_its_oxygens_on_Hf": 0.5}}, "Si_O_Si_bridges": 45, "oxygens_on_one_Si": 7, "O_O_bonds": 0}, "structure_from_the_learned_potentials": {"cell_angstrom": [10.5, 10.5, 28.0], "elements": "Si Si Si O Si O Si O O O O Si Si Si Si O O Si O Si Si O O Si O Si O O Si O O Si O Si O Si Si O Si Si Si O O O O O O O O Si O O O O Si O O O O O O O O O O O O O O O O O O Hf Hf O O O O O O O O O Hf O O O O O O O O Hf O O O Hf O Hf O O Hf O Hf Hf Hf O O O Hf O O Hf Hf O O Hf O O Hf Hf O O O Hf Hf O O Hf Hf O Hf O O O O Hf Hf O O Hf O O O Gd Gd O O O Dy O O Dy", "tags": "1011110001110111010111011010011010000100011100000101010010010000010101112111121121112221222121112212112211222222221122221121211112112121121212211111111111", "positions_angstrom": [[2.994, 7.362, 11.498], [4.583, 10.281, 6.41], [5.433, 5.567, 11.245], [1.554, 0.533, 12.326], [8.934, 9.884, 11.02], [8.67, 3.603, 10.329], [7.96, 3.932, 8.796], [3.571, 0.845, 5.652], [2.392, 4.998, 7.914], [4.109, 0.272, 12.751], [5.678, 6.628, 9.983], [8.31, 6.236, 12.017], [2.43, 1.911, 6.169], [6.948, 3.032, 14.463], [5.168, 3.139, 10.657], [3.069, 0.84, 10.235], [4.439, 0.126, 8.013], [5.499, 1.131, 12.949], [9.932, 1.533, 7.668], [8.967, 3.463, 11.93], [0.168, 1.165, 12.857], [5.486, 2.403, 13.981], [4.771, 2.489, 9.191], [2.928, 0.044, 11.639], [4.198, 4.36, 11.318], [3.667, 1.329, 8.815], [3.003, 6.589, 10.083], [2.744, 3.464, 5.741], [8.448, 7.494, 6.967], [7.489, 9.254, 11.161], [4.454, 6.879, 12.17], [3.612, 7.319, 6.697], [1.934, 7.06, 12.67], [7.721, 10.218, 6.229], [0.664, 5.128, 6.048], [2.115, 6.365, 8.746], [6.062, 6.389, 8.436], [10.298, 2.543, 12.08], [2.249, 4.91, 6.289], [8.604, 1.15, 8.522], [9.87, 1.815, 6.065], [5.626, 1.821, 11.483], [10.065, 8.745, 10.582], [8.684, 6.52, 10.461], [9.361, 3.34, 5.727], [0.924, 1.578, 5.6], [7.606, 2.42, 8.337], [9.434, 7.773, 8.245], [8.337, 8.736, 5.927], [9.857, 7.373, 9.719], [4.711, 6.505, 7.576], [6.371, 4.216, 10.707], [7.852, 10.403, 7.841], [9.482, 0.03, 12.47], [9.651, 4.77, 6.471], [9.295, 4.494, 8.044], [0.651, 6.446, 9.464], [6.132, 10.405, 5.883], [3.072, 6.178, 5.641], [9.251, 4.996, 12.484], [4.128, 8.732, 6.111], [7.008, 7.414, 7.661], [8.808, 6.131, 6.137], [6.715, 4.896, 8.425], [2.352, 7.602, 7.707], [8.585, 7.461, 13.02], [8.712, 0.802, 5.485], [3.012, 8.972, 11.266], [2.51, 1.845, 7.796], [9.007, 0.665, 10.006], [6.698, 6.059, 12.272], [10.488, 1.286, 14.447], [8.671, 1.637, 22.441], [3.175, 6.921, 18.467], [8.51, 0.02, 18.394], [4.414, 5.135, 15.128], [4.472, 10.441, 16.772], [8.641, 3.388, 20.487], [1.718, 10.463, 16.786], [2.072, 1.64, 18.664], [0.986, 8.623, 22.515], [1.933, 8.512, 18.377], [7.33, 1.893, 15.619], [1.966, 3.227, 16.735], [4.795, 5.125, 20.971], [8.674, 8.629, 22.451], [8.638, 10.376, 20.495], [6.965, 4.438, 15.221], [5.915, 3.379, 20.675], [3.425, 1.63, 22.453], [8.644, 6.887, 20.486], [4.57, 1.55, 18.823], [0.671, 6.882, 20.686], [3.326, 3.386, 18.296], [6.612, 0.06, 13.46], [9.802, 5.065, 18.876], [3.426, 8.62, 22.441], [7.385, 6.878, 22.067], [9.837, 3.314, 16.829], [10.051, 5.133, 20.972], [7.913, 2.9, 13.106], [1.706, 7.913, 15.485], [7.379, 3.383, 22.067], [3.392, 6.859, 20.493], [8.564, 6.68, 18.263], [3.109, 10.34, 18.336], [10.051, 8.628, 20.984], [3.385, 10.382, 20.496], [3.386, 3.37, 20.487], [3.424, 5.116, 22.447], [10.052, 1.631, 20.979], [0.984, 1.631, 22.51], [0.982, 5.131, 22.505], [7.382, 10.38, 22.075], [5.552, 8.606, 16.717], [9.704, 8.79, 15.124], [0.663, 3.381, 20.689], [2.136, 10.377, 22.085], [6.236, 8.626, 22.499], [0.664, 10.378, 20.701], [8.571, 3.405, 18.401], [5.647, 5.2, 16.602], [6.23, 5.13, 22.496], [7.033, 10.05, 17.078], [8.672, 5.137, 22.438], [0.628, 4.906, 16.743], [5.828, 1.436, 17.114], [4.568, 8.681, 18.794], [7.367, 4.89, 18.02], [2.134, 6.873, 22.078], [0.451, 8.788, 16.712], [9.407, 8.649, 18.657], [4.794, 1.63, 20.977], [7.307, 1.761, 18.453], [6.232, 1.636, 22.5], [9.875, 1.618, 18.865], [4.529, 5.145, 18.781], [4.802, 8.624, 20.974], [0.71, 1.67, 17.147], [5.91, 10.38, 20.691], [9.69, 0.189, 16.821], [2.135, 3.377, 22.076], [5.917, 6.875, 20.676], [4.244, 7.001, 16.803], [5.342, 8.238, 14.772], [6.359, 8.378, 12.769], [8.629, 0.146, 14.761], [4.956, 3.264, 17.0], [0.999, 5.371, 14.94], [6.923, 7.187, 17.167], [3.44, 6.829, 14.558], [10.042, 6.732, 16.913], [2.051, 5.294, 18.153], [0.128, 7.106, 14.007]]}, "structure_after_r2SCAN": {"cell_angstrom": [10.5, 10.5, 28.0], "elements": "Si Si Si O Si O Si O O O O Si Si Si Si O O Si O Si Si O O Si O Si O O Si O O Si O Si O Si Si O Si Si Si O O O O O O O O Si O O O O Si O O O O O O O O O O O O O O O O O O Hf Hf O O O O O O O O O Hf O O O O O O O O Hf O O O Hf O Hf O O Hf O Hf Hf Hf O O O Hf O O Hf Hf O O Hf O O Hf Hf O O O Hf Hf O O Hf Hf O Hf O O O O Hf Hf O O Hf O O O Gd Gd O O O Dy O O Dy", "tags": "1011110001110111010111011010011010000100011100000101010010010000010101112111121121112221222121112212112211222222221122221121211112112121121212211111111111", "positions_angstrom": [[3.016, 7.299, 11.506], [4.583, 10.281, 6.41], [5.452, 5.48, 11.244], [1.628, 0.401, 12.235], [9.019, 9.877, 10.939], [8.772, 3.625, 10.276], [7.96, 3.932, 8.796], [3.571, 0.845, 5.652], [2.392, 4.998, 7.914], [4.182, 0.282, 12.741], [5.689, 6.61, 10.002], [8.311, 6.248, 12.023], [2.43, 1.911, 6.169], [7.266, 2.838, 14.308], [5.232, 3.071, 10.643], [3.134, 0.768, 10.223], [4.439, 0.126, 8.013], [5.627, 1.026, 12.904], [9.932, 1.533, 7.668], [9.122, 3.449, 11.834], [0.3, 1.122, 12.771], [5.725, 2.181, 14.056], [4.771, 2.489, 9.191], [3.04, -0.023, 11.625], [4.261, 4.245, 11.334], [3.667, 1.329, 8.815], [3.003, 6.569, 10.077], [2.744, 3.464, 5.741], [8.448, 7.494, 6.967], [7.589, 9.205, 10.985], [4.415, 6.668, 12.143], [3.612, 7.319, 6.697], [1.921, 7.096, 12.661], [7.721, 10.218, 6.229], [0.664, 5.128, 6.048], [2.115, 6.365, 8.746], [6.062, 6.389, 8.436], [10.464, 2.548, 12.054], [2.249, 4.91, 6.289], [8.604, 1.15, 8.522], [9.87, 1.815, 6.065], [5.726, 1.773, 11.466], [10.174, 8.758, 10.528], [8.718, 6.547, 10.482], [9.361, 3.34, 5.727], [0.924, 1.578, 5.6], [7.606, 2.42, 8.337], [9.434, 7.773, 8.245], [8.337, 8.736, 5.927], [9.888, 7.376, 9.708], [4.711, 6.505, 7.576], [6.428, 4.165, 10.645], [7.852, 10.403, 7.841], [9.572, 0.034, 12.377], [9.651, 4.77, 6.471], [9.295, 4.494, 8.044], [0.652, 6.416, 9.456], [6.132, 10.405, 5.883], [3.072, 6.178, 5.641], [9.299, 4.999, 12.471], [4.128, 8.732, 6.111], [7.008, 7.414, 7.661], [8.808, 6.131, 6.137], [6.715, 4.896, 8.425], [2.352, 7.602, 7.707], [8.593, 7.477, 13.029], [8.712, 0.802, 5.485], [3.3, 8.896, 11.31], [2.51, 1.845, 7.796], [9.072, 0.7, 9.988], [6.719, 6.017, 12.243], [10.721, 1.151, 14.374], [8.85, 1.428, 21.908], [3.177, 6.764, 17.883], [8.656, -0.144, 17.933], [4.778, 4.89, 14.716], [4.689, 10.271, 16.282], [8.819, 3.178, 19.953], [1.934, 10.168, 16.308], [2.246, 1.45, 18.08], [1.165, 8.414, 21.981], [2.126, 8.512, 18.268], [7.777, 1.633, 15.316], [2.206, 3.043, 16.199], [4.974, 4.916, 20.438], [8.853, 8.42, 21.917], [8.817, 10.167, 19.961], [7.321, 4.225, 15.074], [6.094, 3.169, 20.141], [3.604, 1.42, 21.92], [8.822, 6.678, 19.952], [4.773, 1.305, 18.326], [0.849, 6.672, 20.152], [3.5, 3.178, 17.818], [6.719, -0.096, 13.286], [10.028, 4.865, 18.345], [3.605, 8.411, 21.908], [7.563, 6.669, 21.534], [10.127, 3.169, 16.375], [10.229, 4.924, 20.439], [8.023, 2.792, 12.857], [2.048, 6.931, 16.34], [7.558, 3.174, 21.534], [3.57, 6.65, 19.96], [8.714, 6.4, 17.742], [3.322, 10.205, 17.876], [10.23, 8.419, 20.451], [3.564, 10.173, 19.963], [3.565, 3.16, 19.954], [3.603, 4.907, 21.914], [10.23, 1.422, 20.446], [1.163, 1.422, 21.976], [1.16, 4.922, 21.972], [7.561, 10.171, 21.542], [5.71, 8.406, 16.333], [10.518, 8.572, 14.802], [0.842, 3.172, 20.155], [2.314, 10.167, 21.551], [6.414, 8.417, 21.965], [0.843, 10.169, 20.168], [8.785, 3.164, 17.879], [5.873, 5.032, 16.324], [6.408, 4.92, 21.963], [7.281, 9.776, 16.548], [8.85, 4.928, 21.904], [0.929, 4.772, 16.392], [5.999, 1.27, 16.578], [4.732, 8.464, 18.258], [7.553, 4.689, 17.705], [2.313, 6.663, 21.544], [0.735, 8.568, 16.63], [9.669, 8.381, 18.116], [4.973, 1.421, 20.444], [7.473, 1.54, 17.962], [6.411, 1.426, 21.967], [10.034, 1.436, 18.335], [4.741, 4.943, 18.271], [4.981, 8.415, 20.441], [0.901, 1.474, 16.494], [6.089, 10.17, 20.157], [9.911, -0.113, 16.454], [2.314, 3.168, 21.542], [6.095, 6.666, 20.143], [4.538, 6.706, 16.42], [5.368, 8.135, 14.436], [6.17, 8.368, 12.427], [8.804, -0.401, 14.518], [5.157, 3.053, 16.584], [1.408, 5.124, 14.531], [7.102, 6.974, 16.704], [3.474, 6.352, 14.413], [9.932, 6.292, 16.19], [2.265, 4.903, 17.942], [0.054, 6.697, 13.899]]}, "notes_on_the_results": {"known_limit": "Where our DFT code holds a lanthanide's 4f shell in the core, it uses pslibrary's PAW files with an added f projector. That projector was set by agreement with VASP, so a repeat in VASP isn't wholly independent. "}, "run_times": ["melt and quench of 2 cells with the learned potential PET-MAD, 64 runs (154 atoms): 1,922 to 4,210 s each on 4 vCPUs (AMD EPYC, Intel Xeon).", "r²SCAN relaxation in VASP, 128 runs (154 atoms): 624 to 10,352 s each on 16 vCPUs (AMD EPYC, Intel Xeon).", "HSE06 single point in VASP, 4 runs (154 atoms): 999 to 1,909 s each on 16 vCPUs (AMD EPYC, Intel Xeon)."]}